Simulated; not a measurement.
{"formula": "KZnAs", "space_group": "P6_3/mmc", "property": "lattice thermal conductivity", "of": {"temperature_K": 600}, "method": {"name": "the phonons' Boltzmann equation with three-phonon, four-phonon and isotope scattering, and wave-like tunnelling between branches, on forces from r²SCAN+rVV10", "program": "The DFT code, phono3py 4.13 and FourPhonon 1.3, with our own scripts for the force constants", "known_error": "In our test of r²SCAN near 300 K on 7 crystals with such strongly damped phonons, it was typically a factor of 1.4 from the measured value, and mostly too low."}, "notes": ["The conductivity is a mean over directions, for the perfect lattice as it is at 0 K, whether or not that survives to this temperature.", "The force constants were fitted to the forces in 92 randomly displaced supercells, with Born charges found by perturbation theory with r²SCAN.", "The strongest bonds set the cubic forces' share, which says little of a loosely held atom.", "The carriers' medians are weighted by the heat that each mode carries, and that of the free path needn't be the product of the other two. These medians follow whichever modes still carry the heat, so more scattering can raise them.", "The carriers' speed along a direction is only its part that way, and the figures that name no direction are of the mean.", "Branches are counted from the lowest at each wavevector.", "The phonons' mesh has 2,023 wavevectors, and a listed mode's share of the heat is that of all its equivalent wavevectors together. The modes nearest Γ also stand for the longer waves that the mesh misses, so their shares, and those of the lowest frequencies, depend on the mesh. The four-phonon rates are sampled at random, so the lifetime and share of a mode that is scattered mostly that way can be far off.", "Tunnelling between branches is in the conductivity, and is left out of the shares of the heat and of the medians.", "Wavevectors q are in the reciprocal axes of the conventional cell."], "caution": "Some of these results are doubtful; see the notes after them.", "values": {"conductivity_W_per_m_K": 2.0, "conductivity_by_axis_W_per_m_K": {"a": 2.6, "b": 2.6, "c": 0.76}, "isotopically_pure_conductivity_W_per_m_K": 2.0, "conductivity_in_100_nm_grains_W_per_m_K": 1.6, "conductivity_by_axis_within_one_100_nm_grain_W_per_m_K": {"a": 2.1, "b": 2.1, "c": 0.6}, "frequency_below_which_heat_is_carried_in_100_nm_grains_cm-1": {"50%": 74, "90%": 158}, "percent_of_heat_by_the_lowest_three_branches_in_100_nm_grains": 44, "lattice_thermal_diffusivity_mm2_per_s": 1.2, "isochoric_heat_capacity_MJ_per_m3_K": 1.59, "heat_carriers": {"median_free_path_nm": 12, "median_speed_km_per_s": 2.6, "median_lifetime_ps": 4.0, "percent_of_heat_capacity_that_carries_half_the_heat": 1.6}, "heat_carriers_along_the_best_direction": {"median_speed_km_per_s": 2.2, "median_lifetime_ps": 3.9, "percent_of_heat_capacity_that_carries_half_the_heat": 1.0}, "heat_carriers_along_the_worst_direction": {"median_speed_km_per_s": 1.6, "median_lifetime_ps": 4.6, "percent_of_heat_capacity_that_carries_half_the_heat": 0.53}, "frequency_below_which_heat_is_carried_cm-1": {"50%": 64, "90%": 146}, "percent_of_heat_by_frequency_cm-1": {"0 to 20": 10, "20 to 40": 20, "40 to 60": 18, "60 to 80": 20, "80 to 100": 15, "100 to 120": 4, "120 to 140": 3, "140 to 160": 3, "160 to 180": 3, "180 to 200": 1, "over 200": 4}, "percent_of_heat_by_branch": {"1": 7, "2": 17, "3": 27, "4": 10, "5": 14, "6": 6, "7 to 18": 18}, "modes_that_carry_the_most_heat": [{"branch": 3, "at": "q = (1/17, 0, 0)", "equivalent_wavevectors": 6, "frequency_cm-1": 29, "speed_km_per_s": 5.4, "lifetime_ps": 30, "percent_of_heat": 6.7}, {"branch": 2, "at": "q = (1/17, 0, 0)", "equivalent_wavevectors": 6, "frequency_cm-1": 17, "speed_km_per_s": 3.1, "lifetime_ps": 52, "percent_of_heat": 3.9}, {"branch": 3, "at": "q = (1/17, 0, 1/7)", "equivalent_wavevectors": 12, "frequency_cm-1": 32, "speed_km_per_s": 5.0, "lifetime_ps": 12, "percent_of_heat": 3.7}, {"branch": 5, "at": "q = (2/17, 1/17, 1/7)", "equivalent_wavevectors": 24, "frequency_cm-1": 74, "speed_km_per_s": 4.5, "lifetime_ps": 6.1, "percent_of_heat": 2.4}, {"branch": 3, "at": "q = (1/17, 1/17, 1/7)", "equivalent_wavevectors": 12, "frequency_cm-1": 51, "speed_km_per_s": 4.9, "lifetime_ps": 8.3, "percent_of_heat": 2.1}, {"branch": 5, "at": "q = (2/17, 1/17, 2/7)", "equivalent_wavevectors": 24, "frequency_cm-1": 76, "speed_km_per_s": 4.2, "lifetime_ps": 5.3, "percent_of_heat": 1.8}, {"branch": 3, "at": "q = (0, 0, 1/7)", "equivalent_wavevectors": 2, "frequency_cm-1": 16, "speed_km_per_s": 3.4, "lifetime_ps": 61, "percent_of_heat": 1.7}, {"branch": 3, "at": "q = (1/17, 1/17, 0)", "equivalent_wavevectors": 6, "frequency_cm-1": 50, "speed_km_per_s": 5.0, "lifetime_ps": 11, "percent_of_heat": 1.6}], "heat_capacity_weighted_anharmonic_linewidth_percent_of_frequency": 5.1, "cubic_forces_at_classical_thermal_displacements_percent_of_harmonic": 29, "four_phonon_percent_of_heat_carrying_phonons_scattering": 24, "tunnelling_percent_of_conductivity": 5}, "structure": {"cell": {"a": 4.196, "c": 10.109}, "sites": [["K", "2a", 0, 0, 0], ["Zn", "2c", "1/3", "2/3", 0.25], ["As", "2d", "1/3", "2/3", 0.75]], "relaxed_in": "r²SCAN+rVV10", "starting_structure": "a measured one from the Crystallography Open Database"}, "ground_state": {"method": "r²SCAN+rVV10", "program": "dft", "energy_above_hull_meV_per_atom": 0, "magnetic_order": "none"}, "notes_on_the_results": {"notes": ["The conductivity would be 38% higher without four-phonon scattering, and 2% lower in the relaxation-time approximation.", "Our own correction for the longest sound waves, which phono3py's mesh samples poorly, gives 9% of the conductivity.", "The grains' walls are taken to scatter every phonon. The conductivity in grains includes 0.10 W/(m K) of tunnelling, which was calculated again with the walls' scattering added to the modes' widths. The values by axis within one grain include tunnelling.", "Tunnelling isn't calculated again for the mean values without four-phonon scattering and with one isotope of each element, but is held at 0.10 W/(m K).", "By the fitted force constants, the lowest optical mode at Γ is 51 cm⁻¹, moving the atoms mostly perpendicular to c, with 52% of its kinetic energy on As and 48% on Zn; and the lowest mode of the waves that double the cell, at A, is 34 cm⁻¹, moving the atoms mostly perpendicular to c, with 45% of its kinetic energy on As, 40% on Zn and 15% on K. Under 40 cm⁻¹ the fit can be off by tens of cm⁻¹, and can hide a weak instability. A mode can be low because its atoms are heavy, so these shares needn't show which atom is held most loosely.", "At 600 K its phonons are strongly damped. Heat then also shifts their frequencies, which is left out, and can change the value by a third or more.", "A separate calculation of its harmonic spectrum, by frozen waves, found no imaginary mode at its own wavevectors.", "The remaining notes are on the crystal's structure and ground state.", "At its size, the gap in r²SCAN+rVV10 is typically 20 to 40% too narrow, by our tests, and can be under half the real one."]}, "run_times": {"this_property": ["Drawing of randomly displaced supercells: 1 s on 4 vCPUs (Intel Xeon).", "r²SCAN+rVV10 single point, 60 runs: from 6 s (30 atoms, 8 k-points) to 22 s (30 atoms, 36 k-points) on 16 vCPUs (AMD EPYC), summing to 9.5 min.", "r²SCAN+rVV10 single point, 36 runs: from 12 s (18 atoms, 16 k-points) to 26 s (24 atoms, 12 k-points) on 4 vCPUs (AMD EPYC), summing to 10 min.", "r²SCAN DFPT permittivity and Born charges with their ground state (6 atoms, 192 k-points, 500-point k-mesh for the density and further k-points of its own for the field's response): 2.4 min on 4 vCPUs (AMD EPYC).", "phono3py and FourPhonon, phonon Boltzmann transport with three-phonon scattering and randomly sampled four-phonon processes, after a fit of force constants to given forces (6 atoms, 2,023 three-phonon q-points): 2.5 min on 16 vCPUs (Intel Xeon).", "Together these used 4.1 vCPU-hours."]}}